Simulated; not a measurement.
{"formula": "TlCr5Se8", "space_group": "Cm", "property": "relaxed structure and ground state", "method": {"name": "rev-vdW-DF2", "program": "VASP 6.6.1", "in_general": "The crystal is relaxed with density functional theory in VASP, a plane-wave PAW code, using rev-vdW-DF2, a nonlocal van der Waals functional, with spin. DFT starts from a learned potential's guess (PET-MAD or PET-OMat) where that lies near the starting structure, and from the starting structure too where the guess goes far. A few collinear magnetic orders are tried wherever a moment survives, and the relaxation keeps the starting symmetry unless such an order lowers it. All this is at 0 K, for perfectly ordered crystals, without zero-point energy, spin–orbit coupling or a Hubbard U. VASP gives the energies, forces and stresses, and our own optimiser moves the atoms and the cell, with the stress corrected for the finite cutoff.", "caveats": ["Spin–orbit coupling, which is left out, may narrow or close this gap. In our tests on 202 insulators with thallium, pooled over methods from PBE and r²SCAN to hybrids and G₀W₀, it took 0.15 eV off the gap in the median, and up to 1.0.", "This functional's exchange is a GGA's, which makes a magnetic insulator's gap far too narrow, or closes it. In our test rev-vdW-DF2 gave NiCl₂ 1.0 eV, where HSE06 gave 4.2."]}, "notes": ["This functional's exchange is a GGA's, which makes a magnetic insulator's gap far too narrow, or closes it. In our test rev-vdW-DF2 gave NiCl₂ 1.0 eV, where HSE06 gave 4.2."], "values": {"volume_Å3_per_atom": 20.45, "density_g_per_cm3": 6.36, "formation_energy_eV_per_atom": -0.523, "band_gap_eV": 0.35, "least_direct_gap_eV": 0.52, "magnetic_order": "ferrimagnetic", "net_spin_moment_μB_per_formula_unit": 3.0, "largest_atomic_spin_moment_μB": 2.67}, "structure": {"cell": {"a": 18.585, "b": 3.634, "c": 8.767, "beta": 104.73}, "sites": [["Tl", "2a", 0, 0, 0], ["Cr", "2a", 0.1531, 0, 0.4864], ["Cr", "2a", 0.199, 0, 0.8301], ["Cr", "2a", 0.4869, 0, 0.4957], ["Cr", "2a", 0.7863, 0, 0.1579], ["Cr", "2a", 0.8397, 0, 0.5077], ["Se", "2a", 0.0643, 0, 0.6568], ["Se", "2a", 0.2545, 0, 0.3376], ["Se", "2a", 0.3265, 0, 0.0032], ["Se", "2a", 0.406, 0, 0.6802], ["Se", "2a", 0.5798, 0, 0.3263], ["Se", "2a", 0.6582, 0, 0.9851], ["Se", "2a", 0.7364, 0, 0.6567], ["Se", "2a", 0.9213, 0, 0.3209]], "relaxed_in": "rev-vdW-DF2", "starting_structure": "a measured one from the Crystallography Open Database", "before_relaxation": {"space_group": "C2/m", "cell": {"a": 18.699, "b": 3.594, "c": 8.942, "beta": 104.7}, "sites": [["Tl", "2a", 0, 0, 0], ["Cr", "2d", 0, 0.5, 0.5], ["Cr", "4i", 0.1571, 0, 0.4819], ["Cr", "4i", 0.2046, 0, 0.8336], ["Se", "4i", 0.0738, 0, 0.6613], ["Se", "4i", 0.2604, 0, 0.3425], ["Se", "4i", 0.3319, 0, 0.007], ["Se", "4i", 0.415, 0, 0.6789]]}}, "measured": ["Measured at an unlisted temperature, in space group C2/m: a = 18.699 Å, b = 3.594 Å, c = 8.942 Å and β = 104.70° (Klepp and Boller, Journal of Solid State Chemistry 48, 388, 1983; COD 1536714). The relaxed volume is 1.5% smaller. The relaxed crystal is less symmetric than the measured one: its cell's shape differs by strains of up to 1.6%, and its atoms are displaced by up to 0.13 Å."], "notes_on_the_results": {"notes": ["Relaxed TlCr₅Se₈: space group Cm, 14 atoms in the primitive cell, 20.45 Å³ per atom, 6.36 g/cm³", "The crystal began in space group C2/m with 14 atoms in the primitive cell, and lost some of that symmetry.", "Neighbours: Tl has 10 Se at 3.40 to 3.71 Å and 2 Tl at 3.63 Å. Cr1, Cr2, Cr4 and Cr5 have 6 Se at 2.47 to 2.61 Å and 1 Cr at 2.92 to 2.97 Å [CrSe₆ octahedron, angles 82 to 96°]. Cr3 has 6 Se at 2.47 to 2.55 Å [CrSe₆ octahedron, angles 87 to 97°]. Se1 and Se8 have 4 Cr at 2.49 to 2.58 Å and 1 Tl at 3.49 to 3.51 Å. Se2 and Se7 have 5 Cr at 2.55 to 2.61 Å. Se3, Se4, Se5 and Se6 have 3 Cr at 2.47 to 2.55 Å and 2 Tl at 3.40 to 3.71 Å.", "Formation energy: −0.523 eV per atom, from hcp Tl (space group P6_3/mmc), antiferromagnetic bcc Cr (space group Im-3m) and trigonal Se (space group P3_121).", "Magnetism: undecided, since the lowest states are too close to rank with confidence. One has a net moment of 9.0 μB per formula unit, and the results here are for another, which is ferrimagnetic, with a net moment of 3.00 μB per formula unit (μ₀M = 0.122 T). Spins are opposed in all of the Cr1–Cr2 pairs at 2.92 Å and in all of the Cr4–Cr5 pairs at 2.97 Å. The moments within atomic spheres, whose radii are about 0.4 of each atom's shortest bond and so grow with it, are Cr3 2.60, Cr1 2.67, Cr5 −2.54, Cr2 −2.55, Cr4 2.59, Se1 −0.06, Se3 −0.04, Se6 0.03, Se4 0.03, Se5 −0.09 μB.", "No state is clearly lower than this one, of those found from 33 collinear starts. On the structure relaxed from parallel spins, rougher runs with fewer k-points give the states these energies in meV per Cr, by the share of Cr–Cr pairs that are opposed: all at 3.11 Å, 2/3 at 3.53 Å, none at 4.60 Å, none at 4.63 Å and all at 4.79 Å, −2.6; none at 3.11 Å, 2/3 at 3.53 Å, all at 4.60 Å, none at 4.63 Å and none at 4.79 Å, −2.2; half at 3.11 Å, 1/3 at 3.53 Å, none at 4.60 Å, half at 4.63 Å and half at 4.79 Å, −0.9; this order (all at 3.11 Å, 2/3 at 3.53 Å, half at 4.60 Å, none at 4.63 Å and all at 4.79 Å), −0.6; parallel, 0. With each relaxed and with the full k-points, this state lies 30 meV per Cr below parallel spins. The list leaves out further states, from −0.4 up. In the list, the states at −2.2 and 0 are metals.", "This order ends lower than in the list, after a relaxation that strains the crystal by up to 2.0% and shifts atoms by up to 0.17 Å.", "Band gap (rev-vdW-DF2): 0.35 eV, indirect, from a point near k = (0.87, 0.07, −0.44) to the zone-boundary point k = (0.5, 0.5, −0.5). Both edges belong to the minority spin. The least direct gap within one spin is 0.52 eV, at a point near k = (0.33, 0, −0.21). Spin–orbit coupling, which is left out, may narrow or close this gap. In our tests on 202 insulators with thallium, pooled over methods from PBE and r²SCAN to hybrids and G₀W₀, it took 0.15 eV off the gap in the median, and up to 1.0. Here k is in the reciprocal axes of the conventional cell."]}, "run_times": {"this_calculation": ["VASP, rev-vdW-DF2 single point, 20 runs (14 atoms, light settings): from 95 s (25 k-points, spin-polarised) to 11 min (96 k-points, spin-polarised) on 16 vCPUs, summing to 71 min.", "VASP, rev-vdW-DF2 single point, 22 runs (spin-polarised, light settings): from 4.5 min (28 atoms, 54 k-points) to 91 min (56 atoms, 48 k-points) on 32 vCPUs, summing to 4.4 h.", "The learned potential PET-OMat, finite-difference Hessian to precondition DFT's relaxation, 16 runs: from 8 s (14 atoms) to 13 s (28 atoms) on 4 vCPUs, summing to 2.9 min.", "VASP, rev-vdW-DF2 relaxation, 7 runs (14 atoms, spin-polarised): from 12 min (80 k-points, 3 steps) to 89 min (40 k-points, 16 steps) on 16 vCPUs, summing to 3.4 h.", "VASP, rev-vdW-DF2 relaxation, 9 runs (28 atoms, spin-polarised): from 22 min (45 k-points, 3 steps) to 88 min (48 k-points, 4 steps) on 32 vCPUs, summing to 6.3 h.", "VASP, rev-vdW-DF2 single point with band energies (14 atoms, 192 k-points, bands at 204 k-points, spin-polarised): 25 min on 16 vCPUs (Intel Xeon).", "Together these used 423 vCPU-hours."]}}